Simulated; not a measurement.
{"formula": "HfNiRhAl", "space_group": "F-43m", "property": "magnetic ground state among collinear orders", "method": {"name": "r²SCAN", "program": "dft", "known_error": "On metals of V to Ni other than oxides and halides in our tests, it told rightly whether a magnet has a net moment or is an antiferromagnet in 82 of 96, made strong magnets' net moments 14% too large on average, and gave moments to 13 of 22 that have no magnetic order. Its competing phases and elements may have used any of our builds. Put on one zero, their energies agreed within 0.13 meV per atom in nine of ten, but about one magnetic run in fifty ended in another state."}, "notes": ["The moments are spins alone, and a site's is that within a sphere whose radius is about 0.4 of its atom's shortest bond.", "The values with spin–orbit coupling rest on a further run, with no atom moved and the spins started along c. All the others leave it out.", "Plain r²SCAN's moments in the antiferromagnetic metals that we tested were about right where the measured ones are large, but 1 to 2 μB too high where those are about 2 μB or less. Plain r²SCAN also gives moments, small or large, to many metals that have no magnetic order."], "caution": "Some of these results are doubtful; see the notes after them.", "values": {"magnetic_order": "antiferromagnetic", "kind_of_order_is_decided_in_this_method": true, "net_moment_μB_per_formula_unit": 0.0, "site_moments_μB": {"Ni": [0.49, -0.49], "Rh": [0.04, -0.04]}, "with_spin_orbit": {"sizes_of_spin_moments_μB": {"Ni": 0.47}}, "without_it_on_the_same_k_points": {"sizes_of_spin_moments_μB": {"Ni": 0.49}}, "list_of_orders": [{"order": "the ground state's order (spins opposed in half of the Ni–Ni pairs at 4.36 Å)", "energy_meV_per_magnetic_atom": -14.0}, {"order": "no moments", "energy_meV_per_magnetic_atom": 0}]}, "structure": {"cell": {"a": 6.173}, "sites": [["Hf", "4a", 0, 0, 0], ["Ni", "4c", 0.25, 0.25, 0.25], ["Rh", "4d", 0.75, 0.75, 0.75], ["Al", "4b", 0.5, 0.5, 0.5]], "relaxed_in": "r²SCAN", "starting_structure": "a calculated one from the Open Quantum Materials Database"}, "ground_state": {"method": "r²SCAN", "program": "dft", "energy_above_hull_meV_per_atom": 54}, "notes_on_the_results": {"notes": ["By their coarse meshes of k-points, the list's energies can be several meV off.", "Spins are opposed in half of the Ni–Ni pairs at 4.36 Å and in all at 6.17 Å. The spins form alternating (111) layers, 3.6 Å apart. Only some starts reach its moments, and DFT often gives such a metal moments that the real one lacks, so this one's may not be real.", "This is the lowest state found from six collinear starts. The list's distances and energies, per Ni, are from rougher runs with fewer k-points, on the structure relaxed from parallel spins. With the full k-points, and relaxed only where that promised a gain, this state lies 16.3 meV per Ni below the state without moments. Relaxing this order promised next to no gain, so its structure is the one to which the parallel start relaxed."]}}